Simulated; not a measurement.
{"formula": "YMgGa", "space_group": "P-62m", "property": "Seebeck coefficient against doping and temperature", "of": {"carriers": "holes"}, "method": {"name": "Boltzmann equation at a constant relaxation time, on r²SCAN's bands with spin–orbit coupling", "program": "The DFT code and BoltzTraP2 26.3.1", "known_error": "In our tests on six undoped semimetals at 300 K, it had the wrong sign in four, and missed the measured coefficients by 9 to 177 μV/K. In later tests with the DFT code on ScAs and WSi₂, whose bands overlap by over 1 eV, it had the right signs, and missed their small coefficients by up to 7 μV/K. Our only test on a doped crystal whose bands overlap by over 0.1 eV in r²SCAN was Cu₃SbSe₄, which is really a semiconductor, and there it missed measured coefficients by up to 340 μV/K."}, "notes": ["BoltzTraP2 interpolated the bands from 616 k-points that symmetry leaves distinct, and misses further points near the edges by about 2 meV.", "Each mass is that of one parabolic band with as many holes and the same conductivity or Seebeck coefficient. Those are of the holes alone, and count the undoped crystal's own among them.", "The values without an axis are for grains of all orientations side by side.", "While one sign of carrier conducts, the coefficient depends on how the relaxation time changes with energy, and not on its length. The second set of values has scattering in proportion to the density of states, which in doped crystals missed measurements by more, nearly always falling short, and sometimes had the wrong sign. Among undoped semimetals it had the measured sign in CoSi, NbP, NbAs, TaAs and ScAs, but on r²SCAN's bands not in Fe₂VAl.", "Doping only moves the Fermi level in the static crystal's bands, which is crude at 10²¹ per cm³. Phonon drag and polarons are left out, and whether the crystal can be so doped or so heated isn't calculated."], "caution": "Some of these results are doubtful; see the notes after them.", "structure": {"cell": {"a": 7.269, "c": 4.425}, "sites": [["Y", "3f", 0.426, 0, 0], ["Mg", "3g", 0.757, 0, 0.5], ["Ga", "1a", 0, 0, 0], ["Ga", "2d", "1/3", "2/3", 0.5]], "relaxed_in": "r²SCAN", "starting_structure": "a measured one from the Crystallography Open Database"}, "values": {"net_doping_per_cm3": [1e+18, 1e+19, 1e+20, 1e+21], "seebeck_coefficient_microvolt_per_K": {"300 K": [-16, -16, -14, 25], "600 K": [-30, -29, -24, 45], "900 K": [-29, -29, -22, 48]}, "seebeck_coefficient_with_scattering_by_density_of_states_microvolt_per_K": {"300 K": [19, 18, 14, -24], "600 K": [23, 22, 17, -30], "900 K": [17, 17, 13, -24]}, "seebeck_coefficient_by_axis_microvolt_per_K": {"a": {"300 K": [0, 1, 4, 8], "600 K": [-17, -16, -8, 27], "900 K": [-32, -31, -23, 38]}, "c": {"300 K": [-26, -26, -27, 38], "600 K": [-39, -39, -36, 59], "900 K": [-28, -27, -22, 55]}}, "conductivity_over_relaxation_time_1e18_per_ohm_m_s": {"300 K": [44, 44, 42, 51], "600 K": [45, 45, 43, 50], "900 K": [49, 49, 48, 53]}, "conductivity_over_relaxation_time_by_axis_1e18_per_ohm_m_s": {"a": {"300 K": [25, 25, 25, 33], "600 K": [28, 28, 27, 34], "900 K": [32, 32, 31, 35]}, "c": {"300 K": [82, 81, 75, 86], "600 K": [79, 79, 75, 84], "900 K": [83, 82, 80, 89]}}, "undoped_seebeck_coefficient_microvolt_per_K": {"300 K": -16, "600 K": -30, "900 K": -29}, "undoped_seebeck_coefficient_with_scattering_by_density_of_states_microvolt_per_K": {"300 K": 19, "600 K": 23, "900 K": 17}, "undoped_seebeck_coefficient_by_axis_microvolt_per_K": {"a": {"300 K": 0, "600 K": -17, "900 K": -32}, "c": {"300 K": -26, "600 K": -39, "900 K": -28}}, "undoped_conductivity_over_relaxation_time_1e18_per_ohm_m_s": {"300 K": 44, "600 K": 45, "900 K": 49}, "undoped_conductivity_over_relaxation_time_by_axis_1e18_per_ohm_m_s": {"a": {"300 K": 25, "600 K": 28, "900 K": 32}, "c": {"300 K": 82, "600 K": 80, "900 K": 83}}, "undoped_carriers_of_each_sign_per_cm3": {"300 K": 2.2e+20, "600 K": 2.8e+20, "900 K": 3.9e+20}, "fermi_level_below_the_valence_band_top_eV": {"300 K": [0.36, 0.36, 0.38, 0.61], "600 K": [0.38, 0.38, 0.4, 0.59], "900 K": [0.4, 0.4, 0.41, 0.57]}, "conductivity_mass_in_electron_masses": {"300 K": [0.36, 0.36, 0.38, 0.55], "600 K": [0.4, 0.4, 0.41, 0.59], "900 K": [0.47, 0.47, 0.48, 0.64]}, "seebeck_mass_in_electron_masses": {"300 K": [0.39, 0.39, 0.41, 0.87], "600 K": [0.48, 0.49, 0.52, 1.0], "900 K": [0.64, 0.64, 0.67, 1.0]}, "highest_power_factor_over_relaxation_time_1e10_W_per_m_K2_s": {"300 K": 3.2, "600 K": 10, "900 K": 12}, "doping_at_that_power_factor_per_cm3": {"300 K": 1e+21, "600 K": 1e+21, "900 K": 1e+21}, "seebeck_coefficient_at_that_power_factor_microvolt_per_K": {"300 K": 25, "600 K": 45, "900 K": 48}, "overlap_of_these_bands_eV": 0.52}, "ground_state": {"method": "r²SCAN", "program": "dft", "energy_above_hull_meV_per_atom": 0, "magnetic_order": "none"}, "notes_on_the_results": {"notes": ["The undoped crystal's own electrons and holes change the coefficient by 10 μV/K or more up to 10²⁰ per cm³ at 300 K, up to 10²¹ at 600 K and up to 10²¹ at 900 K, and the second set's often at heavier doping and lower temperature too. Those values, of which some even have their sign reversed, hang on the overlap, and on giving electrons and holes the same relaxation time. r²SCAN can close a real gap. HSE06 gives these bands no gap.", "The bands have an overlap of 0.52 eV, against an overlap of 0.50 eV without spin–orbit coupling. A narrow gap or an overlap can change much with the method, and these results with it.", "Within 0.3 eV of their top, the valence bands have maxima at Γ (one valley) and at Γ (one valley, 0.04 eV lower).", "If the real crystal has a gap, even HSE06 may leave it too narrow or closed, since the structure was relaxed without one, which can move the bonds that set it.", "The undoped values hang on the overlap, and the coefficient above all on the assumption that electrons and holes have the same relaxation time. At 300, 600 and 900 K the two sets disagree even in its sign, so the bands alone don't settle it.", "The highest power factor is sought among the dopings of 10¹⁷ to 10²¹ per cm³ that give the coefficient the carriers' own sign, and leave the Fermi level within 0.5 eV of the overlap. At 300, 600 and 900 K it is still rising at one of those limits. At 300, 600 and 900 K its coefficient is under 100 μV/K in size, so the carriers' own conduction of heat would leave a poor thermoelectric."]}, "run_times": {"this_property": ["r²SCAN+SOC single point with band energies, 4 runs (9 atoms, 360 k-points): from 29 s (bands at 25 k-points) to 90 s (bands at 253 k-points) on 16 vCPUs (AMD EPYC), summing to 4.0 min.", "BoltzTraP2, band interpolation and Boltzmann transport (9 atoms, 24 bands, 616 irreducible k-points): 31 s on 4 vCPUs (AMD EPYC).", "BoltzTraP2, band interpolation and search for valleys (9 atoms, 24 bands, 616 irreducible k-points): 22 s on 4 vCPUs (AMD EPYC).", "Together these used 68 vCPU-minutes."]}}